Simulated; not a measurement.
{"formula": "Cs2RbInF6", "space_group": "Fm-3m", "property": "refractive index and optical absorption", "method": {"name": "r²SCAN by independent particles, moved to HSE06's gap, without excitons, local fields, phonons or spin–orbit coupling", "program": "dft", "known_error": "In our tests on 54 crystals with direct gaps over 1.2 eV, it missed the refractive index measured below the gap by 3% on average, while Abbe numbers were about a quarter too high, and absorption near the edge was often only half the measured."}, "notes": ["The onsets rest on HSE06's gap, which is too narrow in such halides, and leave out excitons, which lower a real edge and so take back part of that error. In our tests on five, that gap lay from 1.5 eV under the measured edge of absorption to 0.3 above it.", "The remaining notes are on the crystal's structure and ground state.", "The gap of a halide in r²SCAN is typically 25 to 35% too narrow, by our tests."], "structure": {"cell": {"a": 9.464}, "sites": [["Cs", "8c", 0.25, 0.25, 0.25], ["Rb", "4a", 0, 0, 0], ["In", "4b", 0.5, 0.5, 0.5], ["F", "24e", 0.2804, 0, 0]], "relaxed_in": "r²SCAN", "starting_structure": "a calculated one from the Materials Project"}, "values": {"refractive_index_at_long_wavelengths": 1.47, "electronic_permittivity": 2.17, "refractive_index_at_589_nm": 1.48, "abbe_number": 85, "onset_of_direct_absorption_at_1_per_μm_eV": 8.12, "onset_above_band_gap_eV": 0.57, "onset_of_direct_absorption_at_10_per_μm_eV": 8.62, "direct_absorption_at_589_nm_per_μm": 0, "efficiency_of_an_ideal_solar_cell_0.5_μm_thick_by_direct_absorption_percent": 0.0}, "ground_state": {"method": "r²SCAN", "program": "dft", "energy_above_hull_meV_per_atom": 0, "magnetic_order": "none"}, "notes_on_the_results": {"notes": ["Every transition is moved up by 1.32 eV, which makes the least direct gap 7.91 eV, as in HSE06. The band gap in HSE06 is 7.56 eV, and without phonons nothing is absorbed between the two.", "The transition across r²SCAN's least direct gap, at Γ, is forbidden or nearly so: its Kane energy 2|p|²/m is under 0.01 eV. The first transition at that point whose mean Kane energy is 1 eV or more lies 0.24 eV higher.", "Up to 15 eV, the mean ε₂, smoothed by 0.1 eV, has peaks of 2.0 at 9.5 eV, 1.8 at 11.2 eV, 1.2 at 12.6 eV and 1.1 at 13.8 eV."]}, "run_times": {"this_property": ["HSE06 single point with band energies (10 atoms, 3×3×3 k-mesh, bands at 3 k-points): 9 s on 16 vCPUs (Intel Xeon).", "r²SCAN single point with independent-particle optics (10 atoms, 5×5×5 k-mesh, 88 bands, k·p interpolation between the k-points): 61 s on 4 vCPUs (Intel Xeon).", "r²SCAN single point with independent-particle optics (10 atoms, 5×5×5 k-mesh, 1 k-point for the optics, 30 empty bands): 8 s on 4 vCPUs (Intel Xeon).", "Together these used 7.0 vCPU-minutes."]}}